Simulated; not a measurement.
{"material": "amorphous Hf₀.₇La₀.₃O₁.₅₉N₀.₁₈ on GaN", "family": "amorphous insulators on GaN and silicon carbide", "design": {"channel": "GaN", "host": "Hf", "guest": "La", "share": 0.3, "nitrogen": 0.1}, "what": "one periodic stack of amorphous Hf₀.₇La₀.₃O₁.₅₉N₀.₁₈ and GaN(0001), with two interfaces", "formula": "Ga120Hf26La11H18N127O67", "method": "Quenched from the melt with the learned potential PET-MAD, and partly relaxed in r²SCAN with the channel's inner planes held. The barriers use this stack's line-up, HSE06 edges for the channel, and dielectric-dependent PBE0 edges for the vibrating glass. The channel is two mirrored halves, whose backs are capped with hydrogen and face each other across a gap.", "check_against_measurements": {"summary": "Barriers for holes were compared with 18 photoemission values from three groups, mostly of simple oxides on GaN. A change of insulator within one group's values was 0.63 eV off, against 1.03 eV for predicting no change, but among the metal oxides alone it was hardly better than predicting no change. Barriers for electrons failed the same check (1.6 eV off, no better than no change), and oxynitrides, the interface's own dipole and the other properties are unchecked.", "properties": {"barrier for holes": {"bar": "missed, with an error in a change of 0.63 eV, where 0.5 was allowed and predicting no change gives 1.03", "least_change_taken_as_resolved": "0.65 eV"}}, "failed": {"barrier for electrons": "an error in a change of 1.63 eV, against a bar of 0.50 and 1.60 for predicting no change"}}, "known_limit": "Against 12 measured cases on GaN and SiC, ten of this method's conduction edges were within about 0.8 eV, as often high as low. MgO's was about 3 eV too low, and that of an oxide of Al and Ti 1.5 eV too high. So a change in the barrier for electrons between insulators was no better than predicting none.", "caveats": ["By our own rule, a cell is partly crystallised if its cations' strongest Bragg peak is over half a perfect crystal's. Glassy ones have 0.15 to 0.4 of it, and some lie between.", "The hybrid's gaps of these glasses can miss those of real films by about 2 eV either way. Silica's is 9.9 eV against a measured 8.9 (Afanas'ev and Stesmans, 2000), and MgO's barriers on GaN are 2.3 eV for holes and 0.1 for electrons, against a measured 1.2 and 2.8 (Supardan and colleagues, 2019)."], "against_photoemission": "This very pair wasn't compared. In the check's HfO₂ on GaN, the barrier for holes is 0.31 eV above the median of 2 series of measurements (whose values span 1.3 eV). Nitrogen moves the valence edge, and this design may miss by another amount.", "quench_ps": 13.8, "partly_crystallised": false, "strongest_bragg_peak_of_the_cations": 0.497, "barriers_ev": {"electrons": 1.963, "holes": -0.024}, "r2scan_gap_at_one_k_point_ev": 1.384, "largest_force_left_ev_angstrom": 0.652, "structure_from_learned_potential": {"lattice_angstrom": [[9.567, 5.524, 0.0], [-9.567, 5.524, 0.0], [0.0, 0.0, 45.615]], "sites_fractional": [["Ga", 0.9947, 0.5027, 0.6131], ["Ga", 0.1583, 0.8333, 0.6139], ["Ga", 0.9958, 0.9992, 0.6068], ["Ga", 0.1617, 0.3338, 0.6167], ["Ga", 0.3282, 0.6653, 0.6149], ["Ga", 0.3261, 0.1643, 0.6168], ["Ga", 0.493, 0.4973, 0.6145], ["Ga", 0.661, 0.84, 0.6143], ["Ga", 0.4867, 0.9949, 0.6127], ["Ga", 0.6596, 0.327, 0.6197], ["Ga", 0.8241, 0.6631, 0.6128], ["Ga", 0.829, 0.1678, 0.6149], ["N", 0.1623, 0.6687, 0.6007], ["N", 0.3231, 0.0001, 0.6003], ["N", 0.1632, 0.1673, 0.6011], ["N", 0.3273, 0.4975, 0.6009], ["N", 0.4932, 0.8319, 0.5999], ["N", 0.4955, 0.3293, 0.6029], ["N", 0.6586, 0.669, 0.6016], ["N", 0.8306, 0.0026, 0.6002], ["N", 0.659, 0.1636, 0.6016], ["N", 0.8218, 0.4939, 0.6011], ["N", 0.9914, 0.8301, 0.5992], ["N", 0.9968, 0.3346, 0.6015], ["Ga", 0.1668, 0.6669, 0.5579], ["Ga", 0.3321, 0.0005, 0.5578], ["Ga", 0.169, 0.1692, 0.5576], ["Ga", 0.3326, 0.4998, 0.5583], ["Ga", 0.4987, 0.8328, 0.5576], ["Ga", 0.5005, 0.3325, 0.5592], ["Ga", 0.665, 0.6668, 0.5582], ["Ga", 0.8312, 0.0005, 0.5569], ["Ga", 0.6656, 0.1673, 0.5586], ["Ga", 0.8308, 0.4978, 0.5582], ["Ga", 0.9994, 0.8316, 0.5565], ["Ga", 0.0003, 0.3334, 0.5584], ["N", 0.0, 0.5, 0.5441], ["N", 0.1667, 0.8333, 0.5441], ["N", 0.0, 0.0, 0.5441], ["N", 0.1667, 0.3333, 0.5441], ["N", 0.3333, 0.6667, 0.5441], ["N", 0.3333, 0.1667, 0.5441], ["N", 0.5, 0.5, 0.5441], ["N", 0.6667, 0.8333, 0.5441], ["N", 0.5, 0.0, 0.5441], ["N", 0.6667, 0.3333, 0.5441], ["N", 0.8333, 0.6667, 0.5441], ["N", 0.8333, 0.1667, 0.5441], ["Ga", 0.0, 0.5, 0.5012], ["Ga", 0.1667, 0.8333, 0.5012], ["Ga", 0.0, 0.0, 0.5012], ["Ga", 0.1667, 0.3333, 0.5012], ["Ga", 0.3333, 0.6667, 0.5012], ["Ga", 0.3333, 0.1667, 0.5012], ["Ga", 0.5, 0.5, 0.5012], ["Ga", 0.6667, 0.8333, 0.5012], ["Ga", 0.5, 0.0, 0.5012], ["Ga", 0.6667, 0.3333, 0.5012], ["Ga", 0.8333, 0.6667, 0.5012], ["Ga", 0.8333, 0.1667, 0.5012], ["N", 0.1667, 0.6667, 0.4872], ["N", 0.3333, 1.0, 0.4872], ["N", 0.1667, 0.1667, 0.4872], ["N", 0.3333, 0.5, 0.4872], ["N", 0.5, 0.8333, 0.4872], ["N", 0.5, 0.3333, 0.4872], ["N", 0.6667, 0.6667, 0.4872], ["N", 0.8333, 1.0, 0.4872], ["N", 0.6667, 0.1667, 0.4872], ["N", 0.8333, 0.5, 0.4872], ["N", 0.0, 0.8333, 0.4872], ["N", 1.0, 0.3333, 0.4872], ["Ga", 0.1667, 0.6667, 0.4443], ["Ga", 0.3333, 1.0, 0.4443], ["Ga", 0.1667, 0.1667, 0.4443], ["Ga", 0.3333, 0.5, 0.4443], ["Ga", 0.5, 0.8333, 0.4443], ["Ga", 0.5, 0.3333, 0.4443], ["Ga", 0.6667, 0.6667, 0.4443], ["Ga", 0.8333, 1.0, 0.4443], ["Ga", 0.6667, 0.1667, 0.4443], ["Ga", 0.8333, 0.5, 0.4443], ["Ga", 0.0, 0.8333, 0.4443], ["Ga", 1.0, 0.3333, 0.4443], ["N", 0.0, 0.5, 0.4303], ["N", 0.1667, 0.8333, 0.4303], ["N", 0.0, 0.0, 0.4303], ["N", 0.1667, 0.3333, 0.4303], ["N", 0.3333, 0.6667, 0.4303], ["N", 0.3333, 0.1667, 0.4303], ["N", 0.5, 0.5, 0.4303], ["N", 0.6667, 0.8333, 0.4303], ["N", 0.5, 0.0, 0.4303], ["N", 0.6667, 0.3333, 0.4303], ["N", 0.8333, 0.6667, 0.4303], ["N", 0.8333, 0.1667, 0.4303], ["Ga", 0.0, 0.5, 0.3873], ["Ga", 0.1667, 0.8333, 0.3873], ["Ga", 0.0, 0.0, 0.3873], ["Ga", 0.1667, 0.3333, 0.3873], ["Ga", 0.3333, 0.6667, 0.3873], ["Ga", 0.3333, 0.1667, 0.3873], ["Ga", 0.5, 0.5, 0.3873], ["Ga", 0.6667, 0.8333, 0.3873], ["Ga", 0.5, 0.0, 0.3873], ["Ga", 0.6667, 0.3333, 0.3873], ["Ga", 0.8333, 0.6667, 0.3873], ["Ga", 0.8333, 0.1667, 0.3873], ["N", 0.1667, 0.6667, 0.3733], ["N", 0.3333, 1.0, 0.3733], ["N", 0.1667, 0.1667, 0.3733], ["N", 0.3333, 0.5, 0.3733], ["N", 0.5, 0.8333, 0.3733], ["N", 0.5, 0.3333, 0.3733], ["N", 0.6667, 0.6667, 0.3733], ["N", 0.8333, 1.0, 0.3733], ["N", 0.6667, 0.1667, 0.3733], ["N", 0.8333, 0.5, 0.3733], ["N", 0.0, 0.8333, 0.3733], ["N", 1.0, 0.3333, 0.3733], ["H", 0.3333, 1.0, 0.351], ["H", 0.1667, 0.1667, 0.351], ["H", 0.3333, 0.5, 0.351], ["H", 0.5, 0.8333, 0.351], ["H", 0.6667, 0.6667, 0.351], ["H", 0.6667, 0.1667, 0.351], ["H", 0.8333, 0.5, 0.351], ["H", 0.0, 0.8333, 0.351], ["H", 1.0, 0.3333, 0.351], ["Ga", 0.9988, 0.4948, 0.9997], ["Ga", 0.1627, 0.8249, 0.9981], ["Ga", 0.0027, 0.9975, 0.002], ["Ga", 0.1623, 0.3285, 0.0016], ["Ga", 0.3349, 0.666, 0.0035], ["Ga", 0.3351, 0.1728, 0.0002], ["Ga", 0.501, 0.5006, 0.0009], ["Ga", 0.6717, 0.8323, 0.0007], ["Ga", 0.5043, 0.9999, 0.9997], ["Ga", 0.666, 0.3363, 0.0002], ["Ga", 0.8334, 0.6632, 0.0009], ["Ga", 0.8355, 0.1622, 0.0007], ["N", 0.165, 0.6635, 0.0142], ["N", 0.3319, 0.998, 0.0111], ["N", 0.1668, 0.1646, 0.0152], ["N", 0.3315, 0.4962, 0.0143], ["N", 0.5036, 0.834, 0.0148], ["N", 0.5012, 0.3345, 0.0151], ["N", 0.6679, 0.6647, 0.0146], ["N", 0.8361, 0.9976, 0.015], ["N", 0.669, 0.1685, 0.013], ["N", 0.8353, 0.4985, 0.0142], ["N", 0.0014, 0.8295, 0.0139], ["N", 0.9983, 0.3307, 0.0148], ["Ga", 0.1657, 0.6664, 0.0571], ["Ga", 0.3329, 0.9995, 0.0559], ["Ga", 0.1669, 0.1664, 0.0576], ["Ga", 0.3333, 0.499, 0.0574], ["Ga", 0.5012, 0.8342, 0.0574], ["Ga", 0.5004, 0.3335, 0.0574], ["Ga", 0.6669, 0.6665, 0.0573], ["Ga", 0.8336, 0.9998, 0.0575], ["Ga", 0.6672, 0.1673, 0.0566], ["Ga", 0.8337, 0.4997, 0.057], ["Ga", 0.0005, 0.8326, 0.057], ["Ga", 0.9997, 0.3333, 0.0573], ["N", 0.0, 0.5, 0.071], ["N", 0.1667, 0.8333, 0.071], ["N", 0.0, 0.0, 0.071], ["N", 0.1667, 0.3333, 0.071], ["N", 0.3333, 0.6667, 0.071], ["N", 0.3333, 0.1667, 0.071], ["N", 0.5, 0.5, 0.071], ["N", 0.6667, 0.8333, 0.071], ["N", 0.5, 0.0, 0.071], ["N", 0.6667, 0.3333, 0.071], ["N", 0.8333, 0.6667, 0.071], ["N", 0.8333, 0.1667, 0.071], ["Ga", 0.0, 0.5, 0.1139], ["Ga", 0.1667, 0.8333, 0.1139], ["Ga", 0.0, 0.0, 0.1139], ["Ga", 0.1667, 0.3333, 0.1139], ["Ga", 0.3333, 0.6667, 0.1139], ["Ga", 0.3333, 0.1667, 0.1139], ["Ga", 0.5, 0.5, 0.1139], ["Ga", 0.6667, 0.8333, 0.1139], ["Ga", 0.5, 0.0, 0.1139], ["Ga", 0.6667, 0.3333, 0.1139], ["Ga", 0.8333, 0.6667, 0.1139], ["Ga", 0.8333, 0.1667, 0.1139], ["N", 0.1667, 0.6667, 0.1279], ["N", 0.3333, 1.0, 0.1279], ["N", 0.1667, 0.1667, 0.1279], ["N", 0.3333, 0.5, 0.1279], ["N", 0.5, 0.8333, 0.1279], ["N", 0.5, 0.3333, 0.1279], ["N", 0.6667, 0.6667, 0.1279], ["N", 0.8333, 1.0, 0.1279], ["N", 0.6667, 0.1667, 0.1279], ["N", 0.8333, 0.5, 0.1279], ["N", 0.0, 0.8333, 0.1279], ["N", 1.0, 0.3333, 0.1279], ["Ga", 0.1667, 0.6667, 0.1708], ["Ga", 0.3333, 1.0, 0.1708], ["Ga", 0.1667, 0.1667, 0.1708], ["Ga", 0.3333, 0.5, 0.1708], ["Ga", 0.5, 0.8333, 0.1708], ["Ga", 0.5, 0.3333, 0.1708], ["Ga", 0.6667, 0.6667, 0.1708], ["Ga", 0.8333, 1.0, 0.1708], ["Ga", 0.6667, 0.1667, 0.1708], ["Ga", 0.8333, 0.5, 0.1708], ["Ga", 0.0, 0.8333, 0.1708], ["Ga", 1.0, 0.3333, 0.1708], ["N", 0.0, 0.5, 0.1848], ["N", 0.1667, 0.8333, 0.1848], ["N", 0.0, 0.0, 0.1848], ["N", 0.1667, 0.3333, 0.1848], ["N", 0.3333, 0.6667, 0.1848], ["N", 0.3333, 0.1667, 0.1848], ["N", 0.5, 0.5, 0.1848], ["N", 0.6667, 0.8333, 0.1848], ["N", 0.5, 0.0, 0.1848], ["N", 0.6667, 0.3333, 0.1848], ["N", 0.8333, 0.6667, 0.1848], ["N", 0.8333, 0.1667, 0.1848], ["Ga", 0.0, 0.5, 0.2277], ["Ga", 0.1667, 0.8333, 0.2277], ["Ga", 0.0, 0.0, 0.2277], ["Ga", 0.1667, 0.3333, 0.2277], ["Ga", 0.3333, 0.6667, 0.2277], ["Ga", 0.3333, 0.1667, 0.2277], ["Ga", 0.5, 0.5, 0.2277], ["Ga", 0.6667, 0.8333, 0.2277], ["Ga", 0.5, 0.0, 0.2277], ["Ga", 0.6667, 0.3333, 0.2277], ["Ga", 0.8333, 0.6667, 0.2277], ["Ga", 0.8333, 0.1667, 0.2277], ["N", 0.1667, 0.6667, 0.2418], ["N", 0.3333, 1.0, 0.2418], ["N", 0.1667, 0.1667, 0.2418], ["N", 0.3333, 0.5, 0.2418], ["N", 0.5, 0.8333, 0.2418], ["N", 0.5, 0.3333, 0.2418], ["N", 0.6667, 0.6667, 0.2418], ["N", 0.8333, 1.0, 0.2418], ["N", 0.6667, 0.1667, 0.2418], ["N", 0.8333, 0.5, 0.2418], ["N", 0.0, 0.8333, 0.2418], ["N", 1.0, 0.3333, 0.2418], ["H", 0.3333, 1.0, 0.2641], ["H", 0.1667, 0.1667, 0.2641], ["H", 0.3333, 0.5, 0.2641], ["H", 0.5, 0.8333, 0.2641], ["H", 0.6667, 0.6667, 0.2641], ["H", 0.6667, 0.1667, 0.2641], ["H", 0.8333, 0.5, 0.2641], ["H", 0.0, 0.8333, 0.2641], ["H", 1.0, 0.3333, 0.2641], ["O", 0.7413, 0.4366, 0.903], ["Hf", 0.3254, 0.3589, 0.9357], ["O", 0.0754, 0.5933, 0.8984], ["O", 0.1978, 0.974, 0.7218], ["La", 0.7281, 0.967, 0.8163], ["Hf", 0.615, 0.2802, 0.7044], ["O", 0.5245, 0.8304, 0.7027], ["O", 0.9488, 0.2426, 0.9045], ["Hf", 0.618, 0.0112, 0.6782], ["O", 0.8814, 0.9589, 0.9105], ["O", 0.2357, 0.872, 0.7854], ["N", 0.3567, 0.5187, 0.709], ["La", 0.6569, 0.6947, 0.6824], ["O", 0.436, 0.2945, 0.7085], ["Hf", 0.3244, 0.0516, 0.8117], ["O", 0.1869, 0.4452, 0.8527], ["O", 0.4818, 0.0405, 0.8314], ["Hf", 0.4741, 0.9595, 0.8731], ["Hf", 0.1624, 0.6264, 0.9356], ["O", 0.3242, 0.2026, 0.8394], ["O", 0.3273, 0.6606, 0.6543], ["O", 0.479, 0.069, 0.7023], ["O", 0.6459, 0.3737, 0.7466], ["Hf", 0.1333, 0.0877, 0.7476], ["O", 0.1297, 0.8461, 0.6538], ["O", 0.8195, 0.1709, 0.6549], ["Hf", 0.7286, 0.8262, 0.882], ["O", 0.186, 0.1838, 0.911], ["O", 0.0358, 0.0214, 0.7851], ["O", 0.484, 0.3978, 0.9082], ["N", 0.7786, 0.7932, 0.8407], ["Hf", 0.3334, 0.3674, 0.6814], ["O", 0.703, 0.9764, 0.7643], ["Hf", 0.9421, 0.8296, 0.9321], ["O", 0.3439, 0.2049, 0.9603], ["O", 0.6942, 0.4868, 0.8349], ["La", 0.9158, 0.5997, 0.8692], ["O", 0.9266, 0.2211, 0.8195], ["O", 0.1557, 0.4673, 0.7909], ["O", 0.6707, 0.8306, 0.9606], ["Hf", 0.5076, 0.8179, 0.9408], ["O", 0.7512, 0.6581, 0.7805], ["Hf", 0.4354, 0.3485, 0.7545], ["O", 0.5934, 0.1314, 0.8976], ["La", 0.5358, 0.7282, 0.7549], ["O", 0.4784, 0.5388, 0.8548], ["La", 0.1941, 0.2835, 0.8095], ["La", 0.897, 0.4017, 0.8026], ["Hf", 0.905, 0.3495, 0.6817], ["O", 0.3592, 0.7505, 0.858], ["O", 0.8548, 0.1525, 0.9606], ["O", 0.0831, 0.8856, 0.9009], ["La", 0.7703, 0.2674, 0.9286], ["O", 0.668, 0.3641, 0.9599], ["O", 0.9665, 0.0673, 0.7247], ["Hf", 0.1677, 0.0585, 0.8718], ["O", 0.8286, 0.6759, 0.6529], ["N", 0.2207, 0.2989, 0.749], ["Hf", 0.3564, 0.5872, 0.8774], ["O", 0.9885, 0.6584, 0.7581], ["O", 0.1442, 0.797, 0.956], ["O", 0.1497, 0.9326, 0.8373], ["O", 0.5172, 0.995, 0.9588], ["O", 0.8296, 0.6624, 0.9598], ["Hf", 0.6061, 0.6101, 0.8192], ["Hf", 0.9956, 0.2902, 0.8621], ["O", 0.1692, 0.3208, 0.6563], ["O", 0.1494, 0.302, 0.9611], ["O", 0.2709, 0.504, 0.9169], ["O", 0.875, 0.3755, 0.8552], ["O", 0.0577, 0.1418, 0.8548], ["O", 0.6709, 0.8814, 0.654], ["O", 0.8841, 0.7326, 0.7093], ["Hf", 0.8407, 0.1276, 0.7399], ["O", 0.0125, 0.9908, 0.9607], ["Hf", 0.7859, 0.5861, 0.742], ["O", 0.659, 0.3038, 0.6605], ["Hf", 0.2925, 0.9895, 0.6812], ["N", 0.5311, 0.7456, 0.8043], ["O", 0.6201, 0.5975, 0.7284], ["Hf", 0.3171, 0.668, 0.6964], ["N", 0.3395, 0.1669, 0.7756], ["La", 0.9666, 0.7958, 0.8048], ["O", 0.3414, 0.6806, 0.9627], ["O", 0.499, 0.5024, 0.96], ["Hf", 0.1796, 0.7869, 0.7447], ["Hf", 0.9732, 0.673, 0.6789], ["O", 0.0245, 0.6226, 0.8213], ["O", 0.9804, 0.5162, 0.6535], ["Hf", 0.663, 0.5117, 0.9337], ["La", 0.55, 0.3121, 0.8671], ["O", 0.3501, 0.0612, 0.883], ["O", 0.3071, 0.1494, 0.658], ["N", 0.279, 0.6757, 0.7472], ["O", 0.0079, 0.4869, 0.9592], ["O", 0.7782, 0.69, 0.9057], ["O", 0.0778, 0.4439, 0.7048], ["N", 0.747, 0.1806, 0.7077], ["O", 0.8314, 0.4734, 0.7022], ["O", 0.4505, 0.9746, 0.6529], ["Hf", 0.9991, 0.1443, 0.9349], ["La", 0.3286, 0.0175, 0.933], ["O", 0.949, 0.3149, 0.7568], ["O", 0.6596, 0.9565, 0.8664], ["O", 0.4932, 0.4893, 0.6555], ["O", 0.5403, 0.7303, 0.9031], ["La", 0.2763, 0.6894, 0.81], ["Hf", 0.1608, 0.4458, 0.7454], ["O", 0.3697, 0.8395, 0.9122], ["O", 0.458, 0.4709, 0.7882], ["O", 0.1794, 0.7539, 0.699]]}, "structure_after_r2scan": {"lattice_angstrom": [[9.567, 5.524, 0.0], [-9.567, 5.524, 0.0], [0.0, 0.0, 45.615]], "sites_fractional": [["Ga", 0.9994, 0.5047, 0.6135], ["Ga", 0.163, 0.8357, 0.6141], ["Ga", 0.9991, 0.0004, 0.6074], ["Ga", 0.1661, 0.3353, 0.6166], ["Ga", 0.3319, 0.6673, 0.6156], ["Ga", 0.3299, 0.1662, 0.6171], ["Ga", 0.4963, 0.4999, 0.6153], ["Ga", 0.664, 0.8414, 0.6142], ["Ga", 0.4906, 0.9959, 0.6132], ["Ga", 0.6634, 0.329, 0.6196], ["Ga", 0.8287, 0.6646, 0.6127], ["Ga", 0.832, 0.1687, 0.6144], ["N", 0.1663, 0.6709, 0.6007], ["N", 0.3276, 0.0022, 0.6003], ["N", 0.1664, 0.1682, 0.601], ["N", 0.3312, 0.4999, 0.6009], ["N", 0.4963, 0.8332, 0.5998], ["N", 0.4989, 0.332, 0.6029], ["N", 0.6625, 0.6702, 0.6015], ["N", 0.8341, 0.0039, 0.5998], ["N", 0.6619, 0.1649, 0.6014], ["N", 0.8263, 0.4952, 0.6011], ["N", 0.9957, 0.8322, 0.5992], ["N", 0.0003, 0.3362, 0.6014], ["Ga", 0.1674, 0.6673, 0.5582], ["Ga", 0.3327, 0.0008, 0.558], ["Ga", 0.1692, 0.1692, 0.5578], ["Ga", 0.3332, 0.5003, 0.5586], ["Ga", 0.4989, 0.8329, 0.5578], ["Ga", 0.5008, 0.333, 0.5595], ["Ga", 0.6652, 0.6669, 0.5584], ["Ga", 0.8319, 0.0006, 0.557], ["Ga", 0.6657, 0.1673, 0.5587], ["Ga", 0.8314, 0.4977, 0.5584], ["Ga", 0.9999, 0.8319, 0.5567], ["Ga", 0.0008, 0.3339, 0.5585], ["N", 0.0, 0.5, 0.5441], ["N", 0.1667, 0.8333, 0.5441], ["N", 0.0, 0.0, 0.5441], ["N", 0.1667, 0.3333, 0.5441], ["N", 0.3333, 0.6667, 0.5441], ["N", 0.3333, 0.1667, 0.5441], ["N", 0.5, 0.5, 0.5441], ["N", 0.6667, 0.8333, 0.5441], ["N", 0.5, 0.0, 0.5441], ["N", 0.6667, 0.3333, 0.5441], ["N", 0.8333, 0.6667, 0.5441], ["N", 0.8333, 0.1667, 0.5441], ["Ga", 0.0, 0.5, 0.5012], ["Ga", 0.1667, 0.8333, 0.5012], ["Ga", 0.0, 0.0, 0.5012], ["Ga", 0.1667, 0.3333, 0.5012], ["Ga", 0.3333, 0.6667, 0.5012], ["Ga", 0.3333, 0.1667, 0.5012], ["Ga", 0.5, 0.5, 0.5012], ["Ga", 0.6667, 0.8333, 0.5012], ["Ga", 0.5, 0.0, 0.5012], ["Ga", 0.6667, 0.3333, 0.5012], ["Ga", 0.8333, 0.6667, 0.5012], ["Ga", 0.8333, 0.1667, 0.5012], ["N", 0.1667, 0.6667, 0.4872], ["N", 0.3333, 1.0, 0.4872], ["N", 0.1667, 0.1667, 0.4872], ["N", 0.3333, 0.5, 0.4872], ["N", 0.5, 0.8333, 0.4872], ["N", 0.5, 0.3333, 0.4872], ["N", 0.6667, 0.6667, 0.4872], ["N", 0.8333, 1.0, 0.4872], ["N", 0.6667, 0.1667, 0.4872], ["N", 0.8333, 0.5, 0.4872], ["N", 0.0, 0.8333, 0.4872], ["N", 1.0, 0.3333, 0.4872], ["Ga", 0.1667, 0.6667, 0.4443], ["Ga", 0.3333, 1.0, 0.4443], ["Ga", 0.1667, 0.1667, 0.4443], ["Ga", 0.3333, 0.5, 0.4443], ["Ga", 0.5, 0.8333, 0.4443], ["Ga", 0.5, 0.3333, 0.4443], ["Ga", 0.6667, 0.6667, 0.4443], ["Ga", 0.8333, 1.0, 0.4443], ["Ga", 0.6667, 0.1667, 0.4443], ["Ga", 0.8333, 0.5, 0.4443], ["Ga", 0.0, 0.8333, 0.4443], ["Ga", 1.0, 0.3333, 0.4443], ["N", 0.0, 0.5, 0.4303], ["N", 0.1667, 0.8333, 0.4303], ["N", 0.0, 0.0, 0.4303], ["N", 0.1667, 0.3333, 0.4303], ["N", 0.3333, 0.6667, 0.4303], ["N", 0.3333, 0.1667, 0.4303], ["N", 0.5, 0.5, 0.4303], ["N", 0.6667, 0.8333, 0.4303], ["N", 0.5, 0.0, 0.4303], ["N", 0.6667, 0.3333, 0.4303], ["N", 0.8333, 0.6667, 0.4303], ["N", 0.8333, 0.1667, 0.4303], ["Ga", 0.0, 0.5, 0.3873], ["Ga", 0.1667, 0.8333, 0.3873], ["Ga", 0.0, 0.0, 0.3873], ["Ga", 0.1667, 0.3333, 0.3873], ["Ga", 0.3333, 0.6667, 0.3873], ["Ga", 0.3333, 0.1667, 0.3873], ["Ga", 0.5, 0.5, 0.3873], ["Ga", 0.6667, 0.8333, 0.3873], ["Ga", 0.5, 0.0, 0.3873], ["Ga", 0.6667, 0.3333, 0.3873], ["Ga", 0.8333, 0.6667, 0.3873], ["Ga", 0.8333, 0.1667, 0.3873], ["N", 0.1667, 0.6667, 0.3733], ["N", 0.3333, 1.0, 0.3733], ["N", 0.1667, 0.1667, 0.3733], ["N", 0.3333, 0.5, 0.3733], ["N", 0.5, 0.8333, 0.3733], ["N", 0.5, 0.3333, 0.3733], ["N", 0.6667, 0.6667, 0.3733], ["N", 0.8333, 1.0, 0.3733], ["N", 0.6667, 0.1667, 0.3733], ["N", 0.8333, 0.5, 0.3733], ["N", 0.0, 0.8333, 0.3733], ["N", 1.0, 0.3333, 0.3733], ["H", 0.3333, 1.0, 0.351], ["H", 0.1667, 0.1667, 0.351], ["H", 0.3333, 0.5, 0.351], ["H", 0.5, 0.8333, 0.351], ["H", 0.6667, 0.6667, 0.351], ["H", 0.6667, 0.1667, 0.351], ["H", 0.8333, 0.5, 0.351], ["H", 0.0, 0.8333, 0.351], ["H", 1.0, 0.3333, 0.351], ["Ga", 0.0048, 0.5006, 0.9994], ["Ga", 0.1632, 0.829, 0.9976], ["Ga", 0.004, 0.9998, 0.0021], ["Ga", 0.1641, 0.3325, 0.0014], ["Ga", 0.3405, 0.6732, 0.001], ["Ga", 0.3374, 0.1762, 0.0002], ["Ga", 0.5035, 0.5034, 0.001], ["Ga", 0.6708, 0.8362, 0.0002], ["Ga", 0.5018, 0.0021, 0.002], ["Ga", 0.6695, 0.3396, 0.9988], ["Ga", 0.8342, 0.6662, 0.0008], ["Ga", 0.8369, 0.1657, 0.9997], ["N", 0.1705, 0.6697, 0.0138], ["N", 0.3298, 0.0012, 0.0125], ["N", 0.1686, 0.1683, 0.015], ["N", 0.3339, 0.5012, 0.0136], ["N", 0.5053, 0.8374, 0.0156], ["N", 0.5051, 0.3378, 0.0148], ["N", 0.6692, 0.669, 0.0145], ["N", 0.8376, 0.0012, 0.0146], ["N", 0.6714, 0.1723, 0.0131], ["N", 0.8383, 0.5018, 0.0138], ["N", 0.0017, 0.8316, 0.0142], ["N", 0.9999, 0.3334, 0.0147], ["Ga", 0.1669, 0.6673, 0.0565], ["Ga", 0.3317, 0.9996, 0.0561], ["Ga", 0.1671, 0.167, 0.0573], ["Ga", 0.3334, 0.5002, 0.0568], ["Ga", 0.5009, 0.8336, 0.0575], ["Ga", 0.5011, 0.3338, 0.057], ["Ga", 0.6671, 0.6672, 0.057], ["Ga", 0.8335, 0.0002, 0.057], ["Ga", 0.668, 0.1683, 0.0563], ["Ga", 0.834, 0.4999, 0.0565], ["Ga", 0.0006, 0.8327, 0.0569], ["Ga", 0.9997, 0.3334, 0.057], ["N", 0.0, 0.5, 0.071], ["N", 0.1667, 0.8333, 0.071], ["N", 0.0, 0.0, 0.071], ["N", 0.1667, 0.3333, 0.071], ["N", 0.3333, 0.6667, 0.071], ["N", 0.3333, 0.1667, 0.071], ["N", 0.5, 0.5, 0.071], ["N", 0.6667, 0.8333, 0.071], ["N", 0.5, 0.0, 0.071], ["N", 0.6667, 0.3333, 0.071], ["N", 0.8333, 0.6667, 0.071], ["N", 0.8333, 0.1667, 0.071], ["Ga", 0.0, 0.5, 0.1139], ["Ga", 0.1667, 0.8333, 0.1139], ["Ga", 0.0, 0.0, 0.1139], ["Ga", 0.1667, 0.3333, 0.1139], ["Ga", 0.3333, 0.6667, 0.1139], ["Ga", 0.3333, 0.1667, 0.1139], ["Ga", 0.5, 0.5, 0.1139], ["Ga", 0.6667, 0.8333, 0.1139], ["Ga", 0.5, 0.0, 0.1139], ["Ga", 0.6667, 0.3333, 0.1139], ["Ga", 0.8333, 0.6667, 0.1139], ["Ga", 0.8333, 0.1667, 0.1139], ["N", 0.1667, 0.6667, 0.1279], ["N", 0.3333, 1.0, 0.1279], ["N", 0.1667, 0.1667, 0.1279], ["N", 0.3333, 0.5, 0.1279], ["N", 0.5, 0.8333, 0.1279], ["N", 0.5, 0.3333, 0.1279], ["N", 0.6667, 0.6667, 0.1279], ["N", 0.8333, 1.0, 0.1279], ["N", 0.6667, 0.1667, 0.1279], ["N", 0.8333, 0.5, 0.1279], ["N", 0.0, 0.8333, 0.1279], ["N", 1.0, 0.3333, 0.1279], ["Ga", 0.1667, 0.6667, 0.1708], ["Ga", 0.3333, 1.0, 0.1708], ["Ga", 0.1667, 0.1667, 0.1708], ["Ga", 0.3333, 0.5, 0.1708], ["Ga", 0.5, 0.8333, 0.1708], ["Ga", 0.5, 0.3333, 0.1708], ["Ga", 0.6667, 0.6667, 0.1708], ["Ga", 0.8333, 1.0, 0.1708], ["Ga", 0.6667, 0.1667, 0.1708], ["Ga", 0.8333, 0.5, 0.1708], ["Ga", 0.0, 0.8333, 0.1708], ["Ga", 1.0, 0.3333, 0.1708], ["N", 0.0, 0.5, 0.1848], ["N", 0.1667, 0.8333, 0.1848], ["N", 0.0, 0.0, 0.1848], ["N", 0.1667, 0.3333, 0.1848], ["N", 0.3333, 0.6667, 0.1848], ["N", 0.3333, 0.1667, 0.1848], ["N", 0.5, 0.5, 0.1848], ["N", 0.6667, 0.8333, 0.1848], ["N", 0.5, 0.0, 0.1848], ["N", 0.6667, 0.3333, 0.1848], ["N", 0.8333, 0.6667, 0.1848], ["N", 0.8333, 0.1667, 0.1848], ["Ga", 0.0, 0.5, 0.2277], ["Ga", 0.1667, 0.8333, 0.2277], ["Ga", 0.0, 0.0, 0.2277], ["Ga", 0.1667, 0.3333, 0.2277], ["Ga", 0.3333, 0.6667, 0.2277], ["Ga", 0.3333, 0.1667, 0.2277], ["Ga", 0.5, 0.5, 0.2277], ["Ga", 0.6667, 0.8333, 0.2277], ["Ga", 0.5, 0.0, 0.2277], ["Ga", 0.6667, 0.3333, 0.2277], ["Ga", 0.8333, 0.6667, 0.2277], ["Ga", 0.8333, 0.1667, 0.2277], ["N", 0.1667, 0.6667, 0.2418], ["N", 0.3333, 1.0, 0.2418], ["N", 0.1667, 0.1667, 0.2418], ["N", 0.3333, 0.5, 0.2418], ["N", 0.5, 0.8333, 0.2418], ["N", 0.5, 0.3333, 0.2418], ["N", 0.6667, 0.6667, 0.2418], ["N", 0.8333, 1.0, 0.2418], ["N", 0.6667, 0.1667, 0.2418], ["N", 0.8333, 0.5, 0.2418], ["N", 0.0, 0.8333, 0.2418], ["N", 1.0, 0.3333, 0.2418], ["H", 0.3333, 1.0, 0.2641], ["H", 0.1667, 0.1667, 0.2641], ["H", 0.3333, 0.5, 0.2641], ["H", 0.5, 0.8333, 0.2641], ["H", 0.6667, 0.6667, 0.2641], ["H", 0.6667, 0.1667, 0.2641], ["H", 0.8333, 0.5, 0.2641], ["H", 0.0, 0.8333, 0.2641], ["H", 1.0, 0.3333, 0.2641], ["O", 0.7215, 0.4275, 0.9009], ["Hf", 0.329, 0.364, 0.936], ["O", 0.0422, 0.5694, 0.9026], ["O", 0.2112, 0.9792, 0.7218], ["La", 0.7692, 0.985, 0.8152], ["Hf", 0.6266, 0.2893, 0.7043], ["O", 0.5508, 0.8439, 0.7031], ["O", 0.9625, 0.2436, 0.9041], ["Hf", 0.6308, 0.0216, 0.6781], ["O", 0.8987, 0.9623, 0.9106], ["O", 0.246, 0.8762, 0.7854], ["N", 0.3527, 0.5262, 0.709], ["La", 0.6786, 0.7065, 0.6816], ["O", 0.4479, 0.3058, 0.7078], ["Hf", 0.3396, 0.0555, 0.8114], ["O", 0.2114, 0.4552, 0.8536], ["O", 0.492, 0.0389, 0.8315], ["Hf", 0.4893, 0.9568, 0.8727], ["Hf", 0.1808, 0.6337, 0.9331], ["O", 0.3326, 0.2065, 0.8383], ["O", 0.339, 0.67, 0.6547], ["O", 0.49, 0.0773, 0.7018], ["O", 0.6603, 0.3835, 0.7461], ["Hf", 0.1458, 0.0939, 0.7473], ["O", 0.1394, 0.8528, 0.6536], ["O", 0.8247, 0.1711, 0.6543], ["Hf", 0.7495, 0.8391, 0.8814], ["O", 0.2002, 0.1891, 0.9114], ["O", 0.051, 0.0315, 0.7853], ["O", 0.486, 0.4375, 0.9059], ["N", 0.8039, 0.7995, 0.8408], ["Hf", 0.3404, 0.3774, 0.6821], ["O", 0.7321, 0.9965, 0.7632], ["Hf", 0.9631, 0.8313, 0.9327], ["O", 0.3507, 0.2124, 0.9605], ["O", 0.7203, 0.4954, 0.8311], ["La", 0.9195, 0.6041, 0.8687], ["O", 0.9546, 0.2378, 0.82], ["O", 0.1867, 0.4823, 0.7901], ["O", 0.6687, 0.847, 0.9606], ["Hf", 0.528, 0.8637, 0.9378], ["O", 0.7691, 0.6804, 0.7782], ["Hf", 0.4508, 0.3531, 0.7548], ["O", 0.5959, 0.06, 0.9094], ["La", 0.5628, 0.7465, 0.755], ["O", 0.5009, 0.5392, 0.8523], ["La", 0.2059, 0.2902, 0.8087], ["La", 0.9089, 0.4125, 0.8039], ["Hf", 0.9106, 0.3483, 0.6809], ["O", 0.3818, 0.7504, 0.859], ["O", 0.8598, 0.1617, 0.9595], ["O", 0.103, 0.896, 0.9001], ["La", 0.799, 0.2932, 0.925], ["O", 0.6795, 0.3717, 0.9585], ["O", 0.9834, 0.0745, 0.7239], ["Hf", 0.1853, 0.0666, 0.8715], ["O", 0.8419, 0.6795, 0.6523], ["N", 0.2359, 0.3045, 0.7495], ["Hf", 0.3866, 0.5891, 0.8787], ["O", 0.9988, 0.659, 0.7585], ["O", 0.1385, 0.8089, 0.9557], ["O", 0.1675, 0.9379, 0.8378], ["O", 0.5005, 0.0014, 0.9621], ["O", 0.8285, 0.6684, 0.96], ["Hf", 0.6302, 0.6267, 0.817], ["Hf", 0.0183, 0.3023, 0.8624], ["O", 0.1785, 0.3258, 0.6558], ["O", 0.1544, 0.3072, 0.9609], ["O", 0.2745, 0.5117, 0.9163], ["O", 0.8863, 0.3757, 0.8568], ["O", 0.0702, 0.1454, 0.8557], ["O", 0.6792, 0.8863, 0.6532], ["O", 0.9005, 0.7414, 0.7087], ["Hf", 0.8661, 0.1489, 0.7386], ["O", 0.0163, 0.9919, 0.9612], ["Hf", 0.799, 0.5956, 0.7413], ["O", 0.6694, 0.3105, 0.66], ["Hf", 0.3025, 0.9969, 0.6813], ["N", 0.5586, 0.7616, 0.8041], ["O", 0.6323, 0.604, 0.7264], ["Hf", 0.3453, 0.6948, 0.6969], ["N", 0.3571, 0.172, 0.7754], ["La", 0.9871, 0.8014, 0.8047], ["O", 0.3603, 0.7041, 0.9611], ["O", 0.5054, 0.5035, 0.9604], ["Hf", 0.1897, 0.7916, 0.7449], ["Hf", 0.9866, 0.6769, 0.6788], ["O", 0.0463, 0.6308, 0.8226], ["O", 0.9977, 0.5222, 0.6537], ["Hf", 0.6668, 0.5202, 0.9331], ["La", 0.5476, 0.3458, 0.8636], ["O", 0.3854, 0.0856, 0.8831], ["O", 0.315, 0.1542, 0.6578], ["N", 0.2966, 0.6892, 0.746], ["O", 0.0298, 0.4996, 0.96], ["O", 0.7958, 0.6953, 0.9053], ["O", 0.0596, 0.3938, 0.7075], ["N", 0.7542, 0.1879, 0.7076], ["O", 0.8451, 0.4814, 0.7016], ["O", 0.4589, 0.9783, 0.6531], ["Hf", 0.0039, 0.1441, 0.9353], ["La", 0.3369, 0.0263, 0.9322], ["O", 0.9631, 0.3227, 0.7606], ["O", 0.6823, 0.9667, 0.8631], ["O", 0.5012, 0.4995, 0.656], ["O", 0.5586, 0.7503, 0.9018], ["La", 0.2965, 0.6972, 0.811], ["Hf", 0.1801, 0.4544, 0.7448], ["O", 0.3478, 0.8232, 0.9119], ["O", 0.4807, 0.4825, 0.7871], ["O", 0.1899, 0.7564, 0.6986]]}, "definitions": "The barrier for holes is the channel's valence edge less the insulator's, and that for electrons is the insulator's conduction edge less the channel's. By our own rule, the glass's valence edge passes over one filled level for every 20 anions, which in oxides usually puts it 0.2 to 0.7 eV under the highest, and with nitrogen can put it further. Its conduction edge passes over up to as many empty levels that are spread over fewer than ten atoms.", "run_times": ["r²SCAN and HSE06 on the channel's crystal (4 atoms): 11 s on 16 vCPUs (Intel Xeon).", "melt, quench and vibrations of the glass with PET-MAD, 6 runs (94 atoms): 1,290 to 2,328 s each on 4 vCPUs (AMD EPYC, Intel Xeon).", "r²SCAN relaxation of the glass in the DFT code, 6 runs (94 atoms): 141 to 1,200 s each on 16 vCPUs (AMD EPYC, Intel Xeon).", "levels of the glass in the DFT code, once with HSE06 and twice with dielectric-dependent PBE0, 6 runs (94 atoms): 397 to 1,052 s each on 16 vCPUs (AMD EPYC, Intel Xeon).", "melt and quench of the insulator on the channel with PET-MAD, 10 runs (279 atoms): 992 to 2,519 s each on 16 vCPUs (AMD EPYC, Intel Xeon).", "r²SCAN relaxation of the stack in the DFT code, 10 runs (369 atoms): 475 to 1,015 s each on 16 vCPUs (AMD EPYC, Intel Xeon)."]}